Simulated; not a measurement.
{"formula": "MgMo2O7", "space_group": "P2_1/c", "property": "effective masses", "method": {"name": "r²SCAN without spin–orbit coupling or phonons, as the bare bands' conductivity masses, averaged over each edge's carriers at 300 K", "program": "The DFT code and BoltzTraP2 26.3.1"}, "notes": ["A carrier's mass is the harmonic mean over directions.", "The distance to the next band is the least at one k-point, among the states within 0.1 eV of the edge.", "Values are capped at 50 mₑ. A heavier mass is only rough, and the interpolation's noise can make it far too light.", "Coordinates of k are in the reciprocal axes of the conventional cell.", "The remaining notes are on the crystal's structure and ground state.", "In a wide-gap oxide of Ti, V, Nb, Ta, Mo or W, the gap in r²SCAN is typically 0 to 15% below the measured edge of absorption, by our tests."], "caution": "Some of these results are doubtful; see the notes after them.", "structure": {"cell": {"a": 8.139, "b": 5.707, "c": 15.036, "beta": 114.98}, "sites": [["Mg", "4e", 0.0145, 0.1273, 0.4101], ["Mo", "4e", 0.2468, 0.6262, 0.3633], ["Mo", "4e", 0.2915, 0.134, 0.1276], ["O", "4e", 0.1103, 0.6134, 0.2388], ["O", "4e", 0.1391, 0.1342, 0.565], ["O", "4e", 0.1769, 0.6303, 0.5966], ["O", "4e", 0.1945, 0.1085, 0.9217], ["O", "4e", 0.1975, 0.619, 0.9089], ["O", "4e", 0.3533, 0.1753, 0.2495], ["O", "4e", 0.4928, 0.6274, 0.3908]], "relaxed_in": "r²SCAN", "starting_structure": "a measured one from the Crystallography Open Database"}, "values": {"electron_mass_mₑ": 3.4, "electron_masses_by_direction_mₑ": {"along a": 1.5, "along b": 9.6, "normal to the ab plane": 10}, "electron_density_of_states_mass_mₑ": 5.8, "effective_density_of_conduction_states_at_300_K_per_cm3": 3.5e+20, "conduction_bottom_at": "near k = (0.5, 0.26, −0.01)", "distance_to_the_next_conduction_band_eV": 0.0, "hole_mass_mₑ": 17, "hole_masses_by_direction_mₑ": {"along c": 10, "along b": 15, "normal to the bc plane": "over 50"}, "hole_density_of_states_mass_mₑ": 19, "effective_density_of_valence_states_at_300_K_per_cm3": 2.1e+21, "valence_top_at": "near k = (0.5, 0.26, −0.01)", "distance_to_the_next_valence_band_eV": 0.0}, "ground_state": {"method": "r²SCAN", "program": "dft", "energy_above_hull_meV_per_atom": 6, "magnetic_order": "none"}, "notes_on_the_results": {"notes": ["Holes, whose edge lies at a point near k = (0.5, 0.26, −0.01): 10.3 mₑ along c, 15.4 along b and 52 normal to the bc plane, with a harmonic mean of 16.5. Their density-of-states mass, with all bands and valleys, is 19.2 mₑ. At the edge's own wavevector, the next band lies 0.01 eV lower. Among the states within 0.1 eV of the edge, that vertical distance falls to zero."], "on_the_method": {"known_error": "We have no test on bands as narrow as its electrons' and holes', whose masses depend strongly on the functional, and whose real carriers often hop as small polarons."}}, "run_times": {"this_property": ["r²SCAN single point with band energies, 6 runs (40 atoms, 18 k-points): from 16 s (bands at 28 k-points) to 2.2 min (bands at 320 k-points) on 16 vCPUs, summing to 7.0 min.", "BoltzTraP2, band interpolation and Boltzmann transport (40 atoms, 22 bands, 372 irreducible k-points): 5 s on 4 vCPUs (AMD EPYC).", "Together these used 1.9 vCPU-hours."]}}